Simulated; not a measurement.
{"formula": "Ce3AlC", "space_group": "Pm-3m", "property": "orbital make-up of the electronic states", "method": {"name": "r²SCAN, with Löwdin's projections of the states", "program": "our DFT code", "known_error": "In our tests on 61 crystals, our DFT code and VASP agreed within 0.05 eV on a centre and 1 point on a share nine times in ten, but another choice of orbitals often changes a share by 10 to 60% of itself, and typically moves a centre by 0.1 eV, or by 0.3 for an early metal's d and 0.7 for a metal's p."}, "notes": ["Our DFT code projects the states on free atoms' orbitals, made orthogonal by Löwdin's method, and our own script averages over energy, so counts and shares are approximate.", "A shell's centre is the mean energy of the middle 80% of its filled states, over all its element's atoms, and its marks are the means around their 10% and 90% points. Its count includes its share of the bonds, so a formally empty shell has one too.", "Energies are from the Fermi level, and states are counted down to −12 eV, or −17 for Ce 5d, Al 3p and C 2p. A shell may have gaps between its marks, so its centre is a mean and needn't be a level. Weight in a distant band can pull a mark far out, and the centre too.", "Densities of states are of both spins, and are converged to about 5%, except beside narrow peaks and in dips. Those at the Fermi level are averaged over about 0.1 eV, so beside a steep edge they take in its tail.", "The rest of the states lies in shells that aren't named, such as most elements' outer s, or in no orbital, as between the atoms. Most metals' empty p shells aren't projected on, so their neighbours' counts and shares take in part of that weight.", "The d shell of Ce is wide enough to take in part of the neighbours' states, so its weight in the filled states and at the Fermi level can be too high.", "These states are calculated without spin–orbit coupling, which would split Ce 4f.", "The remaining notes are on the crystal's structure and ground state.", "r²SCAN leaves the 4f electron of trivalent Ce at the Fermi level, which can make an insulator a metal. A partly filled 4f shell has several states in r²SCAN, and a calculation can end in one that is up to 0.1 eV per atom above the lowest.", "r²SCAN can give a metal moments that are too large, or that the real one lacks, and can choose the wrong order."], "structure": {"cell": {"a": 4.986}, "sites": [["Ce", "3c", 0, 0.5, 0.5], ["Al", "1a", 0, 0, 0], ["C", "1b", 0.5, 0.5, 0.5]], "relaxed_in": "r²SCAN", "starting_structure": "a calculated one from the Materials Project"}, "values": {"filled_shells": {"Ce 5d": {"electrons_per_atom": 2.2, "centre_eV": -1.71, "lower_mark_eV": null, "upper_mark_eV": -0.4}, "Ce 4f": {"electrons_per_atom": 1.1, "centre_eV": -0.53, "lower_mark_eV": -1.8, "upper_mark_eV": -0.1}, "Al 3p": {"electrons_per_atom": 2.2, "centre_eV": -1.03, "lower_mark_eV": -1.9, "upper_mark_eV": -0.4}, "C 2p": {"electrons_per_atom": 2.9, "centre_eV": -2.07, "lower_mark_eV": -3.2, "upper_mark_eV": -0.9}}, "states_at_the_fermi_level_per_eV_per_atom": 0.82, "mean_states_per_eV_per_atom_in_ranges_from_the_fermi_level": {"−1.5 to 0 eV": 1.33, "−0.3 to 0 eV": 1.3, "0 to 0.3 eV": 1.04, "0 to 1.5 eV": 4.51}, "shares_at_the_fermi_level_percent": {"Ce 4f": 54, "Ce 5d": 36, "Al 3p": 7, "C 2p": 1, "the rest": 3}, "states_at_the_fermi_level_per_eV_per_atom_of_its_element": {"Ce 5d": 0.49, "Ce 4f": 0.73, "Al 3p": 0.27, "C 2p": 0.025}}, "ground_state": {"method": "r²SCAN", "program": "our DFT code", "energy_above_hull_meV_per_atom": 0, "magnetic_order": "ferromagnetic"}, "notes_on_the_results": {"notes": ["Part of Ce 5d lies far down, among the s bands, which pull its lower mark down to −5.8 eV, so that isn't given as a value.", "Within 1.5 eV of the Fermi level the density of states, per eV and atom and averaged over about 0.1 eV, is highest (8.13) at +1.05 eV. Within 1.5 eV of the Fermi level it is lowest (0.75) at +0.10 eV."]}, "run_times": {"this_property": ["Our DFT code, r²SCAN single point with density of states (5 atoms, 7×7×7 k-mesh, 13×13×13 k-mesh for the density of states, spin-polarised): 35 s on 4 vCPUs (AMD EPYC)."]}}